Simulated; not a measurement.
{"material": "amorphous B₄₈Al₂₉P₁₄Si₉ oxide", "nominal_atomic_percent": {"Al": 10.8, "B": 17.88, "O": 62.76, "P": 5.21, "Si": 3.35}, "how_its_cells_were_made": "The learned potential PET-MAD-S 1.6 cooled 6 melts of about 100 atoms (starting temperature 3400 to 4000 K) at 94 to 110 K/ps, with its pressure corrected to DFT's, to 45% of their starting temperature, and then to 300 K in a few ps. VASP, in r²SCAN+rVV10 without spin, then relaxed each glass's atoms and volume at 0 K. Springs kept the hot anions from pairing. So fast a quench leaves more disorder than a real glass has, and the composition may really crystallise or unmix.", "caution": "Some of these results are doubtful; see the notes after them.", "cell": "Number 4 of 6. One cell's values scatter about the glass's.", "atoms_in_the_cell": {"Al": 11, "B": 18, "O": 62, "P": 5, "Si": 3}, "structure": {"method": "A learned potential's quench, last relaxed in r²SCAN+rVV10 by our DFT code.", "cubic_cell_side_angstrom": 11.096, "positions_angstrom": {"Al": [[9.67, 10.6, 2.31], [9.54, 8.69, 0.33], [0.51, 1.79, 1.06], [2.7, 3.26, 6.51], [8.32, 5.47, 1.35], [0.43, 0.78, 3.93], [8.23, 3.91, 6.73], [1.0, 7.9, 8.45], [2.32, 6.05, 3.51], [0.72, 10.43, 7.28], [4.84, 9.58, 0.95]], "B": [[1.23, 6.23, 6.23], [4.45, 5.46, 7.04], [0.66, 6.8, 10.71], [2.63, 10.37, 5.32], [7.05, 0.02, 1.53], [0.76, 4.76, 1.3], [9.69, 7.61, 2.87], [2.64, 1.93, 2.48], [6.63, 0.34, 7.06], [4.43, 1.29, 9.28], [10.25, 4.94, 10.4], [8.47, 10.72, 8.51], [3.28, 0.5, 7.5], [5.56, 6.37, 4.9], [6.03, 2.42, 7.75], [6.1, 6.97, 8.13], [3.23, 0.67, 0.29], [10.15, 0.23, 10.45]], "O": [[10.6, 1.83, 4.98], [1.74, 1.95, 3.41], [7.67, 4.27, 2.48], [3.63, 3.06, 5.01], [5.14, 7.62, 4.72], [5.13, 5.48, 5.82], [1.73, 5.73, 5.09], [2.32, 1.36, 1.21], [11.02, 1.23, 10.64], [9.61, 2.88, 6.98], [3.78, 1.5, 10.48], [1.7, 7.22, 6.99], [8.03, 0.24, 2.28], [6.96, 6.38, 0.69], [10.09, 10.43, 4.04], [0.02, 5.55, 6.67], [6.11, 10.87, 0.74], [9.35, 6.44, 2.34], [8.47, 8.79, 5.49], [3.91, 2.53, 2.57], [4.1, 0.14, 8.54], [0.47, 3.47, 1.33], [9.41, 8.78, 2.11], [3.44, 4.62, 7.27], [8.74, 5.51, 7.33], [4.96, 6.25, 8.05], [6.66, 7.67, 7.1], [5.34, 2.23, 8.93], [5.77, 3.46, 3.8], [7.55, 0.54, 8.08], [3.06, 1.77, 7.28], [7.93, 8.49, 10.85], [6.75, 6.95, 9.36], [10.82, 7.64, 0.05], [4.94, 9.19, 2.6], [1.61, 6.98, 9.84], [2.55, 10.6, 6.76], [10.96, 9.34, 6.24], [6.79, 3.5, 7.57], [1.59, 10.77, 4.61], [9.13, 4.76, 11.07], [1.35, 5.58, 2.15], [0.08, 0.95, 7.25], [0.35, 5.38, 0.01], [3.78, 4.94, 3.31], [3.72, 9.72, 4.88], [0.92, 9.58, 8.73], [6.53, 5.88, 3.98], [8.41, 9.44, 8.06], [5.91, 1.44, 6.74], [0.97, 3.17, 6.49], [6.5, 10.23, 6.44], [10.45, 4.85, 9.04], [10.34, 7.24, 8.35], [2.9, 7.66, 3.33], [7.9, 4.0, 4.98], [9.45, 0.06, 9.32], [9.85, 10.42, 0.4], [5.44, 8.27, 11.03], [10.85, 0.81, 2.28], [3.44, 10.48, 0.49], [10.32, 7.79, 4.07]], "P": [[7.03, 4.42, 3.83], [4.19, 3.55, 3.73], [10.88, 2.22, 6.43], [6.74, 7.52, 10.79], [10.14, 5.83, 7.83]], "Si": [[10.0, 9.11, 5.01], [7.52, 9.0, 6.76], [4.13, 8.55, 3.82]]}}, "density": {"method": "The volume that VASP's r²SCAN+rVV10 gave after the learned potential's quench.", "known_error": "It was 4% from the measured density (root mean square) in 45 oxide glasses and dense films.", "g_per_cm3": 2.09}, "thermal_conductivity": {"method": "Calculated by the harmonic theory of Allen and Feldman, in r²SCAN+rVV10 without spin, by our plane-wave PAW DFT code. That relaxed the cell's atoms again at its volume, to 0.003 eV/Å, and found its force constants by perturbation theory, at 500 eV and Γ. They were interpolated to 4×4×4 wavevectors, with the long-ranged forces of the Born charges. A mode's diffusivity sums its couplings to the others by the heat flux, and we gave that sum's delta function a Gaussian's standard deviation of 1.7 meV, which is four spacings of the lower half of the modes. The modes have Bose–Einstein statistics, and the structure is frozen at every temperature. Anharmonicity, the long free paths of sound waves, any electrons' heat and a film's interfaces are left out.", "known_error": "It usually reads low, and it failed its check on films. For about 55 bulk oxide glasses at room temperature, it gave a median 0.8 of the measured value, and 0.65 to 1.1 for eight in ten. About a quarter of those were measured as diffusivities, which we multiplied by our own heat capacities. For 19 oxide and nitride films the median was 0.8 too, but that range was 0.5 to 1.6, and it predicted the changes between one laboratory's films no better than assuming none. In–Zn and In–Ga–Zn oxides read 0.45 to 0.75, and no oxide of Hf or Zr could be checked. Other temperatures are nearly unchecked, and the cold values can be much lower still, as Si₃N₄'s was at 100 K.", "at_300_k_w_per_m_k": 0.695, "along_x_y_and_z_at_300_k_w_per_m_k": [0.655, 0.655, 0.775], "by_temperature_w_per_m_k": {"100 K": 0.365, "150 K": 0.486, "200 K": 0.575, "250 K": 0.642, "300 K": 0.695, "400 K": 0.77, "500 K": 0.82, "600 K": 0.854}}, "dielectric_response": {"method": "Perturbation theory in r²SCAN+rVV10 by our DFT code, on a shifted 2×2×2 mesh, with the ions' part from the harmonic modes at Γ. One soft mode can dominate that part in a cell.", "known_error": "These weren't themselves checked against measurements. In 356 oxide cells both constants were a median 2% above those of a method in VASP, whose static constant erred by about 25% against measured oxides. That one was 1.6 to 1.8 times too high for five of nine films with much La or Zr, and only 0.4 to 0.6 of the four highest measured constants, those of Nb₂O₅, SrTa₂O₆, LaLuO₃ and a bismuth borate.", "electronic_dielectric_constant": 2.17, "static_dielectric_constant": 4.05, "mean_born_charges_e": {"Al": 2.75, "B": 2.16, "O": -1.55, "P": 3.51, "Si": 3.17}}, "notes_on_the_results": {"caution": ["In this cell, as last relaxed in r²SCAN+rVV10 by our DFT code, boron has only two neighbours within 2 Å at 1 of 18 sites. The learned potential's fast quench often leaves such atoms, which a real glass needn't have. In r²SCAN+rVV10, cells with them typically have a harmonic mode at 1,800 to 2,100 cm⁻¹, which cells without them lack."]}, "run_times": ["r²SCAN+rVV10 relaxation, perturbation theory with a field and Allen–Feldman sums in our DFT code (99 atoms): 333 s on 16 vCPUs (AMD EPYC)."]}